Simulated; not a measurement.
{"formula": "C6H8Cl4N4Pt", "space_group": "C2/c", "property": "orbital make-up of the electronic states", "method": {"name": "r²SCAN+rVV10, with Löwdin's projections of the states", "program": "our DFT code", "known_error": "In our tests on 61 crystals, our DFT code and VASP agreed within 0.05 eV on a centre and 1 point on a share nine times in ten, but another choice of orbitals often changes a share by 10 to 60% of itself, and typically moves a centre by 0.1 eV, or by 0.3 for an early metal's d and 0.7 for a metal's p."}, "notes": ["Our DFT code projects the states on free atoms' orbitals, made orthogonal by Löwdin's method, and our own script averages over energy, so counts and shares are approximate.", "A shell's centre is the mean energy of the middle 80% of its filled states, over all its element's atoms, and its marks are the means around their 10% and 90% points. Its count includes its share of the bonds, so a formally empty shell has one too.", "Energies are from the valence-band top, and states are counted down to −12 eV. A shell may have gaps between its marks, so its centre is a mean and needn't be a level. Weight in a distant band can pull a mark far out, and the centre too.", "The shares of the highest filled and the lowest empty state are means over any states that are degenerate with them. Those within 0.3 eV can differ, since a flatter band nearby can outweigh that state.", "The rest of the states lies in shells that aren't named, such as most elements' outer s, or in no orbital, as between the atoms. Most metals' empty p shells aren't projected on, so their neighbours' counts and shares take in part of that weight.", "These states are calculated without spin–orbit coupling, which would split Pt 5d.", "The remaining notes are on the crystal's structure and ground state.", "In a crystal of molecules, the gap in r²SCAN+rVV10 was typically 35 to 45% narrower than by G₀W₀ in our tests."], "caution": "Some of these results are doubtful; see the notes after them.", "values": {"filled_shells": {"Pt 5d": {"electrons_per_atom": 7.9, "centre_eV": -3.68, "lower_mark_eV": -6.1, "upper_mark_eV": -0.6}, "C 2p": {"electrons_per_atom": 2.7, "centre_eV": -4.81, "lower_mark_eV": -9.6, "upper_mark_eV": -0.2}, "N 2p": {"electrons_per_atom": 3.6, "centre_eV": -5.81, "lower_mark_eV": -10.4, "upper_mark_eV": -1.6}, "H 1s": {"electrons_per_atom": 0.6, "centre_eV": -6.76, "lower_mark_eV": -10.3, "upper_mark_eV": -4.9}, "Cl 3p": {"electrons_per_atom": 5.4, "centre_eV": -1.71, "lower_mark_eV": -4.3, "upper_mark_eV": -0.6}}, "shares_within_0.3_eV_of_the_valence_band_top_percent": {"C 2p": 77, "Cl 3p": 14, "N 2p": 5, "Pt 5d": 3}, "shares_within_0.3_eV_of_the_conduction_band_bottom_percent": {"Cl 3p": 47, "Pt 5d": 39, "N 2p": 5, "C 2p": 1, "H 1s": 1, "the rest": 8}, "shares_of_the_highest_filled_state_percent": {"C 2p": 80, "Cl 3p": 11, "N 2p": 7, "Pt 5d": 2}, "shares_of_the_lowest_empty_state_percent": {"Cl 3p": 46, "Pt 5d": 40, "N 2p": 5, "H 1s": 1, "the rest": 8}}, "structure": {"cell": {"a": 7.646, "b": 11.761, "c": 12.958, "beta": 94.26}, "sites": [["Pt", "4e", 0, 0.1315, 0.25], ["C", "8f", 0.0027, 0.2589, 0.4551], ["C", "8f", 0.0805, 0.3509, 0.5032], ["C", "8f", 0.1678, 0.3403, 0.3447], ["N", "8f", 0.0596, 0.2535, 0.3568], ["N", "8f", 0.1814, 0.4, 0.4324], ["H", "8f", 0.0757, 0.3835, 0.5806], ["H", "8f", 0.0861, 0.1972, 0.0169], ["H", "8f", 0.2364, 0.3593, 0.2771], ["H", "8f", 0.2367, 0.0328, 0.5552], ["Cl", "8f", 0.0726, 0.0109, 0.871], ["Cl", "8f", 0.2108, 0.6338, 0.2945]], "relaxed_in": "r²SCAN+rVV10", "starting_structure": "a measured one from the Crystallography Open Database"}, "ground_state": {"method": "r²SCAN+rVV10", "program": "our DFT code", "energy_above_hull_meV_per_atom": 187, "magnetic_order": "none"}, "notes_on_the_results": {"notes": ["What a shell has below the lowest energy that is counted, as in the 2s bands of N, O and F, is left out, so its count can be short. That limit may run through a band here, so the marks and centres of N 2p and H 1s may depend on it."]}, "run_times": {"this_property": ["Our DFT code, r²SCAN+rVV10 single point with density of states (46 atoms, 48 k-points, 405-point k-mesh for the density of states): 2.2 min on 16 vCPUs (Intel Xeon)."]}}